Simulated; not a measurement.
{"formula": "In(NH3)2F3", "space_group": "C2/m", "property": "relaxed structure and formation energy", "method": {"name": "r²SCAN+rVV10", "program": "dft", "known_error": "On molecular and organic crystals with hydrogen in our tests, none with a Hubbard U, it put 14 formation energies 0.1 eV per atom below their measured enthalpies, and made volumes 5% too small, on average. Its competing phases and elements may have used any of our builds. Put on one zero, their energies agreed within 0.13 meV per atom in nine of ten, but about one magnetic run in fifty ended in another state."}, "notes": ["A learned potential took the relaxation's first steps, and DFT finished it. No distortion of lower symmetry was looked for, except any that an order of spins or orbitals brings, so the crystal may be unstable against one.", "The hull is built from a list of measured and predicted phases of these elements, in the same method. Most of those were relaxed by a learned potential and then loosely by DFT, which in a few left the potential's cell as it was.", "The formation energy leaves out zero-point energy, which matters with so much hydrogen, and in our tests those of compounds rich in N–H bonds lay 0.06 to 0.19 eV per atom below their measured enthalpies.", "A label such as H1 counts that element's sites, in the structure's order.", "The formation energy is relative to fcc In, N₂ molecules, H₂ molecules and F₂ molecules.", "Our list of phases has no other structure of this formula, so none was compared.", "The gap in r²SCAN+rVV10 is typically 20 to 30% too narrow, by our tests."], "values": {"formation_energy_eV_per_atom": -1.27, "energy_above_hull_meV_per_atom": 0, "cohesive_energy_eV_per_atom": 3.68, "band_gap_eV": 4.97, "gap_is_direct": false, "least_direct_gap_eV": 5.43, "density_g_per_cm3": 3.1, "volume_Å3_per_atom": 9.2, "magnetic_order": "none", "dimensions_of_bonding": 1, "is_polar": false, "nearest_neighbours_Å": {"N–H": 1.02, "H–F": 1.83, "In–F": 2.07}, "neighbours": {"In": "4 F (2 at 2.07 and 2 at 2.13 Å) and 2 N at 2.19 Å [InF₄N₂ octahedron]", "N": "3 H (1 at 1.02 and 2 at 1.03 Å) and 1 In at 2.19 Å", "H1": "1 N at 1.02 Å, facing 2 F at 2.64 Å (N–H···F 110°)", "H2": "1 N at 1.03 Å, facing 1 F at 1.83 Å (N–H···F 172°)", "F1": "2 In at 2.13 Å (180° apart)", "F2": "2 H at 1.83 Å (bonded to other atoms) and 1 In at 2.07 Å"}, "lowest_mixture_of_other_formulas": [{"formula": "In(NH3)(NH2)F2", "space_group": "P2_1/c", "share_of_atoms": 0.5, "formation_energy_eV_per_atom": -1.108, "structure_is_from": "the Materials Project"}, {"formula": "(NH4)3InF6", "space_group": "P2_1/c", "share_of_atoms": 0.367, "formation_energy_eV_per_atom": -1.325}, {"formula": "In(NH3)F3", "space_group": "Aem2", "share_of_atoms": 0.133, "formation_energy_eV_per_atom": -1.67, "structure_is_by_analogy": true}], "energy_above_that_mixture_meV_per_atom": -7}, "structure": {"cell": {"a": 9.814, "b": 4.257, "c": 6.966, "beta": 130.63}, "sites": [["In", "2a", 0, 0, 0], ["N", "4i", 0.2928, 0, 0.3019], ["H", "4i", 0.3333, 0, 0.4784], ["H", "8j", 0.1506, 0.3059, 0.7098], ["F", "2b", 0, 0.5, 0], ["F", "4i", 0.0315, 0, 0.7329]], "relaxed_in": "r²SCAN+rVV10", "before_relaxation": {"source": "a calculated one, made by putting other elements into a structure from the Materials Project or the Crystallography Open Database and relaxing it with the learned potential PET-OMat", "space_group": "C2/m", "cell": {"a": 9.812, "b": 4.339, "c": 7.346, "beta": 129.52}, "sites": [["In", "2a", 0, 0, 0], ["N", "4i", 0.2898, 0, 0.2772], ["H", "4i", 0.3245, 0, 0.4411], ["H", "8j", 0.1527, 0.3075, 0.733], ["F", "2b", 0, 0.5, 0], ["F", "4i", 0.0302, 0, 0.7387]]}}, "notes_on_the_results": {"notes": ["Through its 2 N and 4 F, In shares corners with 2 In (In–F–In 180°).", "The strongest bonds, judged by their lengths, form chains, and the shortest contact between those is H–F at 1.83 Å. Between atoms other than H it is N–F at 2.85 Å.", "No moments survive from a start with parallel spins.", "The band gap is indirect, from a point near k = (0, 0.4, 0.5) to Γ. The least direct gap lies at Γ. Here k is in the reciprocal axes of the conventional cell."]}, "run_times": {"relaxation_and_ground_state": ["r²SCAN+rVV10 single point (12 atoms, 80 k-points, spin-polarised): 6 s on 4 vCPUs (AMD EPYC).", "r²SCAN+rVV10 relaxation, 2 runs (12 atoms): 7 s (80 k-points, 11 steps) and 9 s (360 k-points, 2 steps) on 16 vCPUs (Intel Xeon).", "r²SCAN+rVV10 single point with band energies (12 atoms, 96 k-points, bands at 172 k-points): 5 s on 16 vCPUs (AMD EPYC).", "r²SCAN+rVV10 single point with band energies, 2 runs (12 atoms, 96 k-points): 6 s (bands at 15 k-points) and 7 s (bands at 35 k-points) on 4 vCPUs (Intel Xeon).", "Together these used 6.9 vCPU-minutes."]}}